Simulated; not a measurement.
{"material": "amorphous SiO₂/largely crystalline HfO₂ with an oxide layer of 50% Ra and 50% Zr", "family": "dipole layers between amorphous silica and largely crystalline hafnia", "design": {"dopant": "Zr", "codopant": "Ra", "share": 50}, "added_cations_1e14_per_cm2": {"Ra": 3.63, "Zr": 3.63}, "method": "Learned potentials made this structure. NEP89 quenched the two films, and PET-MAD relaxed them, and then, with every mass set to 25 u, melted the middle of the stack at 5000 K, held it at 3200 K for 4.5 ps, cooled it to 1400 K in 9 ps and then to 100 K, and relaxed it. r²SCAN at 500 eV (PAW, Γ point, dipole correction) then relaxed it for up to 12 steps, towards 0.12 eV/Å. Atoms tagged 0 stayed where the potentials put them, and those tagged 2 moved as one body. The undoped stacks' and crystalline oxides' values were calculated beforehand in the DFT code, with the same PAW files. A threshold shift is the vacuum step of a blank, which is the same stack with a layer of HfO₂, less this stack's.", "check_against_measurements": "This method missed its check: for six elements, differences between mean shifts were 0.32 V off, where 0.25 was allowed and predicting no change gives 0.44. That supports a large change's direction, and not its size. The other quantities are unchecked. No measured shift was compared for Ra. No measured shift was compared for Zr.", "limits": "There is no silicon channel, gate metal or fixed charge, and the layer was put at the interface by hand. The potentials have no explicit long-range electrostatics. PET-MAD's energies favour large dipoles more than r²SCAN's do, so it probably exaggerates differences between layers. The slab's free faces can set its gap. The melt's height is fixed by an assumed volume for each oxide, which the added thickness mostly repeats.", "note": "This is one small glass. Its step scatters from glass to glass by 0.6 to 1.2 V, depending on the layer, so only the mean of many is a prediction. A state's shares are as the DFT code divides it among the atoms, and another division would give other shares.", "zero_of_the_shifts": "The blank only adds HfO₂ to HfO₂, which should shift nothing, yet its vacuum step lies 0.26 ± 0.05 V from that of the stack with no layer, for an unknown cause. So the zero of these shifts is unsure by about that much, and those from the blank were mostly more negative than the measured ones.", "threshold_shift_of_all_cells_V": {"mean": -0.737, "standard_error": 0.071, "cells": 128, "mean_from_the_stack_with_no_layer": -0.472}, "r2SCAN": {"vacuum_step_hafnia_less_silica_eV": -0.548, "slab_gap_eV": 4.184, "highest_filled_state_shares": {"Si": 0.0, "O": 0.9, "Hf": 0.04, "Zr": 0.0, "Ra": 0.05}, "lowest_empty_state_shares": {"Si": 0.02, "O": 0.53, "Hf": 0.22, "Zr": 0.15, "Ra": 0.08}, "threshold_shift_V": -0.718, "largest_force_left_eV_per_angstrom": 0.08, "dopants": {"Ra": {"effective_coordination_number": 6.0, "oxygen_bond_angstrom": 2.803, "share_of_its_oxygens_on_Si": 0.09, "share_of_its_oxygens_on_Hf": 0.86}, "Zr": {"effective_coordination_number": 5.31, "oxygen_bond_angstrom": 2.065, "share_of_its_oxygens_on_Si": 0.37, "share_of_its_oxygens_on_Hf": 0.58}}, "Si_O_Si_bridges": 44, "oxygens_on_one_Si": 8, "O_O_bonds": 0}, "structure_from_the_learned_potentials": {"cell_angstrom": [10.5, 10.5, 30.0], "elements": "Si O Si O O O O O O Si O O Si O O O Si O O O Si O O O Si O O O O O Si O Si Si Si Si Si Si O O O O O Si Si O O O Si O O Si O Si Si O O Si O Si O O O O Si O O O O O Si O O O O Hf O O O O Hf O O Hf O Hf Hf O O O O O Hf O Hf O Hf O Hf Hf Hf O Hf O Hf O Hf O Hf O O Hf O O Hf O Hf O O O O O O Hf Hf Hf Hf O O O O Hf O O O O O O O O O Hf O O O Zr O Ra O O Ra O O Ra O O O O O Ra Zr Zr O Zr", "tags": "11010110011110111000000011111010111100011100100100101001100110111001000112222112122212121111211211121212221122211211221112111221122222221111221211111111111111111111", "positions_angstrom": [[8.518, 5.713, 11.564], [8.473, 2.317, 13.398], [9.562, 9.841, 6.667], [0.177, 8.244, 12.059], [8.583, 8.67, 6.058], [9.655, 4.743, 10.933], [3.39, 2.882, 11.37], [3.155, 3.699, 8.222], [9.185, 4.072, 5.962], [3.302, 4.566, 11.43], [3.286, 0.952, 9.506], [10.138, 0.3, 11.831], [7.918, 8.265, 9.796], [2.905, 9.26, 7.954], [3.592, 8.959, 10.566], [5.301, 3.071, 9.76], [2.762, 9.874, 9.468], [1.441, 1.63, 7.657], [7.373, 2.01, 6.141], [2.531, 6.176, 7.672], [7.741, 3.559, 6.593], [5.068, 5.57, 7.951], [2.299, 7.861, 5.731], [6.284, 1.317, 8.413], [4.279, 1.92, 10.362], [1.116, 3.124, 9.92], [9.333, 9.025, 9.899], [4.413, 4.997, 12.532], [7.155, 0.523, 12.52], [8.574, 0.166, 7.683], [6.132, 10.116, 11.62], [7.752, 3.458, 8.248], [3.625, 9.186, 12.192], [6.797, 2.613, 9.276], [5.926, 4.564, 12.968], [7.359, 2.178, 12.264], [7.122, 0.737, 7.156], [2.515, 6.272, 6.054], [0.587, 4.054, 7.677], [3.023, 0.156, 12.456], [5.976, 2.907, 12.772], [3.623, 5.422, 10.099], [2.121, 0.061, 5.753], [1.067, 1.28, 6.088], [9.688, 7.784, 13.307], [4.037, 5.784, 5.577], [10.129, 0.573, 5.754], [1.254, 9.814, 10.047], [3.575, 5.255, 8.506], [0.416, 9.106, 7.178], [7.116, 4.985, 11.96], [7.108, 8.424, 6.757], [9.093, 6.327, 12.937], [5.492, 5.781, 6.391], [1.964, 9.177, 6.628], [6.834, 9.211, 10.536], [5.263, 0.836, 11.035], [1.657, 3.068, 8.394], [7.347, 8.009, 8.317], [0.535, 3.93, 11.225], [8.076, 6.829, 10.499], [6.373, 9.893, 6.598], [5.223, 9.242, 12.623], [1.758, 4.914, 11.743], [10.469, 9.465, 10.97], [0.985, 2.749, 5.379], [1.237, 5.369, 5.506], [7.635, 2.382, 10.67], [6.233, 7.219, 6.125], [6.572, 4.59, 6.065], [0.334, 4.105, 6.076], [8.515, 8.908, 13.389], [8.062, 4.325, 20.142], [2.392, 8.212, 22.8], [0.629, 3.278, 24.615], [4.14, 7.098, 23.087], [5.886, 5.692, 22.601], [0.59, 1.591, 20.919], [5.511, 4.184, 19.757], [7.645, 0.471, 24.552], [5.906, 0.612, 20.339], [4.136, 3.282, 24.614], [0.635, 0.469, 24.558], [4.134, 1.847, 23.089], [0.218, 4.325, 20.308], [0.64, 7.095, 23.094], [9.404, 5.826, 20.461], [7.632, 3.281, 24.611], [4.182, 1.758, 20.987], [7.654, 6.921, 20.97], [4.184, 6.339, 16.01], [0.566, 0.018, 14.164], [9.383, 4.431, 24.188], [2.51, 7.266, 18.711], [4.096, 3.24, 18.562], [2.379, 0.435, 22.604], [9.392, 6.532, 16.792], [9.703, 8.518, 17.252], [2.502, 5.77, 17.203], [2.382, 4.43, 24.189], [2.483, 0.816, 20.38], [5.884, 2.963, 22.794], [3.627, 8.034, 15.181], [4.133, 5.722, 24.555], [0.63, 1.845, 23.086], [4.147, 8.53, 24.615], [5.942, 6.058, 20.262], [0.588, 7.029, 20.962], [5.886, 4.432, 24.183], [7.64, 8.531, 24.613], [5.891, 8.215, 22.792], [2.843, 9.236, 18.11], [2.043, 7.888, 16.271], [9.384, 5.691, 22.608], [2.34, 6.152, 20.443], [5.828, 1.766, 18.654], [9.394, 9.683, 24.184], [9.394, 8.213, 22.8], [0.638, 5.416, 16.725], [5.924, 6.526, 18.34], [1.567, 9.739, 19.563], [0.645, 8.528, 24.621], [8.057, 4.75, 17.147], [0.313, 9.379, 15.894], [9.48, 2.723, 20.442], [7.636, 1.847, 23.082], [5.893, 9.68, 24.184], [9.289, 6.634, 18.732], [2.194, 2.236, 14.488], [5.888, 0.438, 22.601], [7.632, 5.723, 24.56], [7.64, 7.098, 23.088], [4.137, 0.471, 24.557], [2.382, 2.959, 22.803], [9.389, 0.438, 22.597], [2.377, 5.687, 22.605], [7.586, 7.067, 15.999], [2.595, 1.944, 18.749], [2.822, 4.796, 19.112], [1.668, 10.397, 16.926], [0.634, 5.72, 24.565], [2.392, 9.68, 24.189], [7.654, 1.736, 20.94], [9.383, 2.965, 22.795], [10.339, 7.634, 14.79], [9.036, 0.325, 13.696], [8.961, 2.276, 18.582], [9.561, 9.401, 20.195], [7.011, 9.688, 19.664], [4.35, 9.41, 16.353], [0.651, 2.538, 16.724], [3.113, 3.86, 16.833], [6.092, 4.879, 14.512], [7.021, 9.404, 17.146], [5.641, 3.736, 17.143], [9.101, 0.146, 15.692], [4.117, 10.115, 19.435], [0.368, 2.866, 12.383], [4.164, 6.823, 20.92], [4.552, 2.111, 15.086], [7.208, 3.384, 18.514], [6.262, 5.645, 16.453], [3.065, 8.127, 13.265], [1.497, 1.34, 12.936]]}, "structure_after_r2SCAN": {"cell_angstrom": [10.5, 10.5, 30.0], "elements": "Si O Si O O O O O O Si O O Si O O O Si O O O Si O O O Si O O O O O Si O Si Si Si Si Si Si O O O O O Si Si O O O Si O O Si O Si Si O O Si O Si O O O O Si O O O O O Si O O O O Hf O O O O Hf O O Hf O Hf Hf O O O O O Hf O Hf O Hf O Hf Hf Hf O Hf O Hf O Hf O Hf O O Hf O O Hf O Hf O O O O O O Hf Hf Hf Hf O O O O Hf O O O O O O O O O Hf O O O Zr O Ra O O Ra O O Ra O O O O O Ra Zr Zr O Zr", "tags": "11010110011110111000000011111010111100011100100100101001100110111001000112222112122212121111211211121212221122211211221112111221122222221111221211111111111111111111", "positions_angstrom": [[8.569, 5.716, 11.566], [8.505, 2.346, 13.341], [9.562, 9.841, 6.667], [0.287, 8.22, 11.977], [8.583, 8.67, 6.058], [9.698, 4.728, 10.946], [3.407, 2.873, 11.351], [3.155, 3.699, 8.222], [9.185, 4.072, 5.962], [3.339, 4.564, 11.436], [3.331, 0.936, 9.494], [10.243, 0.295, 11.787], [7.953, 8.259, 9.794], [2.905, 9.26, 7.954], [3.658, 8.899, 10.507], [5.311, 3.07, 9.755], [2.811, 9.857, 9.469], [1.441, 1.63, 7.657], [7.373, 2.01, 6.141], [2.531, 6.176, 7.672], [7.741, 3.559, 6.593], [5.068, 5.57, 7.951], [2.299, 7.861, 5.731], [6.284, 1.317, 8.413], [4.31, 1.903, 10.367], [1.133, 3.131, 9.921], [9.362, 9.03, 9.878], [4.485, 5.008, 12.487], [7.197, 0.517, 12.518], [8.574, 0.166, 7.683], [6.178, 10.111, 11.618], [7.752, 3.458, 8.248], [3.67, 9.114, 12.14], [6.803, 2.609, 9.277], [5.977, 4.54, 12.951], [7.375, 2.168, 12.238], [7.122, 0.737, 7.156], [2.515, 6.272, 6.054], [0.587, 4.054, 7.677], [3.042, 0.07, 12.357], [5.993, 2.888, 12.738], [3.613, 5.424, 10.091], [2.121, 0.061, 5.753], [1.067, 1.28, 6.088], [9.802, 7.808, 13.246], [4.037, 5.784, 5.577], [10.129, 0.573, 5.754], [1.295, 9.783, 9.976], [3.575, 5.255, 8.506], [0.416, 9.106, 7.178], [7.173, 4.978, 11.954], [7.108, 8.424, 6.757], [9.162, 6.356, 12.916], [5.492, 5.781, 6.391], [1.964, 9.177, 6.628], [6.865, 9.207, 10.522], [5.312, 0.827, 11.018], [1.657, 3.068, 8.394], [7.347, 8.009, 8.317], [0.574, 3.919, 11.254], [8.129, 6.816, 10.475], [6.373, 9.893, 6.598], [5.267, 9.219, 12.6], [1.798, 4.901, 11.771], [10.532, 9.462, 10.93], [0.985, 2.749, 5.379], [1.237, 5.369, 5.506], [7.659, 2.364, 10.645], [6.233, 7.219, 6.125], [6.572, 4.59, 6.065], [0.334, 4.105, 6.076], [8.663, 8.962, 13.274], [8.346, 4.386, 20.122], [2.692, 8.252, 22.767], [0.929, 3.319, 24.582], [4.441, 7.139, 23.053], [6.187, 5.732, 22.568], [0.884, 1.654, 20.899], [5.806, 4.222, 19.749], [7.945, 0.512, 24.519], [6.177, 0.676, 20.295], [4.437, 3.323, 24.58], [0.936, 0.51, 24.524], [4.435, 1.888, 23.055], [0.513, 4.37, 20.323], [0.941, 7.136, 23.06], [9.711, 5.879, 20.431], [7.933, 3.322, 24.578], [4.455, 1.808, 20.952], [7.965, 6.981, 20.939], [4.419, 6.459, 16.014], [0.695, 0.216, 14.196], [9.683, 4.472, 24.155], [2.781, 7.342, 18.668], [4.351, 3.32, 18.565], [2.679, 0.476, 22.57], [9.603, 6.528, 16.738], [9.825, 8.536, 17.211], [2.74, 5.83, 17.175], [2.683, 4.471, 24.155], [2.744, 0.856, 20.335], [6.185, 3.003, 22.76], [3.767, 8.089, 15.119], [4.434, 5.763, 24.521], [0.931, 1.885, 23.053], [4.447, 8.571, 24.582], [6.259, 6.094, 20.238], [0.88, 7.091, 20.935], [6.186, 4.473, 24.149], [7.941, 8.572, 24.58], [6.192, 8.256, 22.758], [3.005, 9.318, 18.056], [2.211, 7.958, 16.222], [9.684, 5.732, 22.574], [2.645, 6.254, 20.408], [6.12, 1.814, 18.599], [9.694, 9.724, 24.151], [9.694, 8.253, 22.766], [0.89, 5.478, 16.658], [6.227, 6.546, 18.318], [1.8, 9.791, 19.554], [0.946, 8.568, 24.587], [8.301, 4.772, 17.07], [0.395, 9.438, 15.86], [9.775, 2.78, 20.41], [7.936, 1.888, 23.049], [6.194, 9.721, 24.15], [9.619, 6.596, 18.671], [2.578, 2.283, 14.414], [6.188, 0.479, 22.568], [7.932, 5.764, 24.527], [7.941, 7.139, 23.054], [4.438, 0.512, 24.523], [2.682, 3.0, 22.77], [9.69, 0.478, 22.563], [2.677, 5.727, 22.572], [7.794, 7.052, 15.902], [2.858, 2.005, 18.713], [3.112, 4.88, 19.106], [1.718, 10.431, 16.939], [0.935, 5.76, 24.532], [2.692, 9.721, 24.155], [7.936, 1.777, 20.897], [9.683, 3.006, 22.762], [10.499, 7.705, 14.707], [9.176, 0.387, 13.622], [9.277, 2.357, 18.552], [9.746, 9.446, 20.132], [7.189, 9.706, 19.651], [4.47, 9.529, 16.225], [0.934, 2.6, 16.684], [3.372, 3.941, 16.833], [6.179, 4.835, 14.491], [7.139, 9.386, 17.119], [5.902, 3.797, 17.149], [9.16, 0.14, 15.607], [4.337, 10.192, 19.339], [0.43, 2.854, 12.416], [4.482, 6.873, 20.893], [4.903, 2.08, 15.256], [7.491, 3.433, 18.489], [6.471, 5.678, 16.404], [3.137, 8.043, 13.202], [1.722, 1.435, 12.967]]}, "run_times": ["melt and quench of 2 cells with the learned potential PET-MAD, 64 runs (164 atoms): 1,951 to 5,797 s each on 4 vCPUs (AMD EPYC, Intel Xeon).", "r²SCAN relaxation, 128 runs (164 atoms): 260 to 1,866 s each on 16 vCPUs (AMD EPYC, Intel Xeon).", "HSE06 single point, 4 runs (164 atoms): 632 to 1,075 s each on 16 vCPUs (AMD EPYC, Intel Xeon)."]}